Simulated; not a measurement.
{"formula": "CsRbGeO3", "space_group": "C2/m", "property": "refractive index and optical absorption", "method": {"name": "r²SCAN by independent particles, moved to HSE06's gap, without excitons, local fields, phonons or spin–orbit coupling", "program": "dft", "known_error": "In our tests on 54 crystals with direct gaps over 1.2 eV, it missed the refractive index measured below the gap by 3% on average, while Abbe numbers were about a quarter too high, and absorption near the edge was often only half the measured."}, "notes": ["The remaining notes are on the crystal's structure and ground state.", "The gap in r²SCAN is typically 20 to 30% too narrow, by our tests."], "structure": {"cell": {"a": 11.945, "b": 6.232, "c": 8.507, "beta": 128.42}, "sites": [["Cs", "4i", 0.1896, 0, 0.7939], ["Rb", "4i", 0.4395, 0, 0.6654], ["Ge", "4i", 0.1233, 0, 0.1872], ["O", "4g", 0, 0.2058, 0], ["O", "4i", 0.1235, 0, 0.3891], ["O", "4i", 0.2853, 0, 0.2336]], "relaxed_in": "r²SCAN", "starting_structure": "a calculated one, made by putting other elements into a structure from the Materials Project or the Crystallography Open Database and relaxing it with the learned potential PET-OMat"}, "values": {"refractive_index_at_long_wavelengths": 1.67, "electronic_permittivity": 2.78, "refractive_index_at_589_nm": 1.69, "refractive_index_at_589_nm_by_polarisation": {"along b": 1.65, "at 49° from c": 1.7, "at 11° from a": 1.71}, "birefringence_at_long_wavelengths": 0.057, "birefringence_at_589_nm": 0.061, "abbe_number": 47, "onset_of_direct_absorption_at_1_per_μm_eV": 5.46, "onset_above_band_gap_eV": 0.36, "onset_of_direct_absorption_at_10_per_μm_eV": 6.21, "direct_absorption_at_589_nm_per_μm": 0, "efficiency_of_an_ideal_solar_cell_0.5_μm_thick_by_direct_absorption_percent": 0.0}, "ground_state": {"method": "r²SCAN", "program": "dft", "energy_above_hull_meV_per_atom": 2, "magnetic_order": "none"}, "notes_on_the_results": {"notes": ["Every transition is moved up by 0.99 eV, which makes the least direct gap 5.11 eV, as in HSE06. That is also its band gap, to within 0.02 eV.", "The transition across r²SCAN's least direct gap, at Γ, is forbidden or nearly so: its Kane energy 2|p|²/m is under 0.01 eV. The first transition at that point whose mean Kane energy is 1 eV or more lies 0.35 eV higher.", "Direct absorption that is under 1 per μm, but can still matter in a thick piece, begins at the least direct gap of 5.11 eV.", "Some polarisation reaches 1 per μm at 5.21 eV, and at 5.75 eV all of them do, a spread of 0.54 eV. The first polarisation lies at 12° from a and the last along b, 90° apart.", "Up to 12 eV, the mean ε₂, smoothed by 0.1 eV, has peaks of 2.5 at 7.5 eV, 2.0 at 8.9 eV, 1.9 at 9.9 eV and 2.1 at 11.1 eV.", "The onsets share the error of HSE06's gap. In our tests on crystals other than halides to which it gave 4 to 6 eV, HSE06 missed 14 measured band gaps by 0.4 eV on average, nearly always too narrow, and 28 edges of absorption by as much, either way."]}, "run_times": {"this_property": ["HSE06 single point with band energies (12 atoms, 3×3×3 k-mesh, bands at 5 k-points): 8 s on 16 vCPUs (AMD EPYC).", "r²SCAN single point with independent-particle optics (12 atoms, 72 k-points, 36-point k-mesh for the optics, 98 bands, k·p interpolation between the k-points): 53 s on 4 vCPUs (Intel Xeon).", "r²SCAN single point with independent-particle optics (12 atoms, 72 k-points, 1 k-point for the optics, 26 empty bands): 22 s on 4 vCPUs (Intel Xeon).", "Together these used 7.1 vCPU-minutes."]}}